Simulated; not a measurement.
{"material": "amorphous SiO₂/largely crystalline HfO₂ with an oxide layer of 75% Pa and 25% B", "family": "dipole layers between amorphous silica and largely crystalline hafnia", "design": {"dopant": "B", "codopant": "Pa", "share": 75}, "added_cations_1e14_per_cm2": {"B": 1.81, "Pa": 5.44}, "method": "Learned potentials made this structure. NEP89 quenched the two films, and PET-MAD relaxed them, and then, with every mass set to 25 u, melted the middle of the stack at 5000 K, held it at 3200 K for 4.5 ps, cooled it to 1400 K in 9 ps and then to 100 K, and relaxed it. r²SCAN at 500 eV (PAW, Γ point, dipole correction) then relaxed it for up to 12 steps, towards 0.12 eV/Å. Atoms tagged 0 stayed where the potentials put them, and those tagged 2 moved as one body. The undoped stacks' and crystalline oxides' values were calculated beforehand in the DFT code, with the same PAW files. A threshold shift is the vacuum step of a blank, which is the same stack with a layer of HfO₂, less this stack's.", "check_against_measurements": "This method missed its check: for six elements, differences between mean shifts were 0.32 V off, where 0.25 was allowed and predicting no change gives 0.44. That supports a large change's direction, and not its size. The other quantities are unchecked. No measured shift was compared for B. No measured shift was compared for Pa.", "limits": "There is no silicon channel, gate metal or fixed charge, and the layer was put at the interface by hand. The potentials have no explicit long-range electrostatics. PET-MAD's energies favour large dipoles more than r²SCAN's do, so it probably exaggerates differences between layers. The slab's free faces can set its gap. The melt's height is fixed by an assumed volume for each oxide, which the added thickness mostly repeats.", "note": "This is one small glass. Its step scatters from glass to glass by 0.6 to 1.2 V, depending on the layer, so only the mean of many is a prediction. A state's shares are as the DFT code divides it among the atoms, and another division would give other shares.", "zero_of_the_shifts": "The blank only adds HfO₂ to HfO₂, which should shift nothing, yet its vacuum step lies 0.26 ± 0.05 V from that of the stack with no layer, for an unknown cause. So the zero of these shifts is unsure by about that much, and those from the blank were mostly more negative than the measured ones. This layer's mean shift is negative from the blank and positive from the stack with no layer, so the calculation doesn't show which way it moves a threshold.", "threshold_shift_of_all_cells_V": {"mean": -0.244, "standard_error": 0.064, "cells": 126, "mean_from_the_stack_with_no_layer": 0.022}, "r2SCAN": {"vacuum_step_hafnia_less_silica_eV": -0.92, "slab_gap_eV": 2.977, "highest_filled_state_shares": {"O": 0.95, "Si": 0.0, "Hf": 0.04, "Pa": 0.01, "B": 0.0}, "lowest_empty_state_shares": {"O": 0.09, "Si": 0.0, "Hf": 0.0, "Pa": 0.9, "B": 0.0}, "threshold_shift_V": -0.669, "largest_force_left_eV_per_angstrom": 0.095, "dopants": {"B": {"effective_coordination_number": 3.0, "oxygen_bond_angstrom": 1.371, "share_of_its_oxygens_on_Si": 0.33, "share_of_its_oxygens_on_Hf": 0.5}, "Pa": {"effective_coordination_number": 5.29, "oxygen_bond_angstrom": 2.174, "share_of_its_oxygens_on_Si": 0.22, "share_of_its_oxygens_on_Hf": 0.59}}, "Si_O_Si_bridges": 42, "oxygens_on_one_Si": 10, "O_O_bonds": 0}, "structure_from_the_learned_potentials": {"cell_angstrom": [10.5, 10.5, 30.0], "elements": "O Si O O Si O O O O O O O Si Si O O Si Si O O Si O O O O O O Si Si O Si Si O Si Si Si O Si O O O Si Si O O O O O Si Si O O Si Si O O O O O O Si O O O O Si O O O O Si O O O O Hf O O Hf O O O O O O O Hf O O O O O O Hf O O O O Hf O O O Hf Hf O O Hf Hf O O O O O O O O Hf O Hf O Hf Hf O Hf O Hf O Hf O Hf Hf O Hf O O Hf O Hf Hf O O Hf O Hf O O Pa O Pa O O O O O O O O O Pa Pa B O Pa O Pa B O O O O", "tags": "11101010001001110000010010011111101100010101111100010010000101001011001012222211221111222121212211221211112221111112122212222121211121212221121111111111111111111111111111", "positions_angstrom": [[2.46, 3.416, 10.457], [1.748, 8.584, 11.964], [0.596, 0.449, 14.105], [10.174, 3.996, 5.487], [7.614, 0.52, 11.628], [6.128, 1.006, 5.965], [4.835, 2.067, 9.786], [4.032, 7.667, 8.588], [0.287, 7.834, 7.802], [8.171, 8.088, 8.152], [6.537, 9.931, 11.072], [9.475, 1.37, 5.878], [5.433, 10.312, 6.859], [3.939, 3.467, 9.663], [9.739, 8.544, 10.147], [8.931, 10.144, 12.035], [9.619, 8.668, 8.552], [2.504, 10.096, 7.12], [2.319, 4.42, 5.865], [2.261, 8.677, 6.318], [0.765, 8.012, 6.258], [6.868, 7.005, 10.184], [1.303, 0.606, 6.748], [10.314, 9.224, 5.647], [8.394, 7.466, 12.223], [5.412, 8.695, 6.541], [7.575, 3.194, 5.789], [0.62, 5.4, 13.822], [5.288, 9.288, 11.86], [4.78, 4.59, 10.503], [6.963, 6.883, 11.78], [1.506, 0.985, 12.835], [10.372, 4.044, 10.055], [4.936, 7.294, 7.284], [5.004, 4.849, 12.087], [0.999, 3.555, 11.159], [6.409, 2.52, 8.091], [6.594, 1.3, 9.152], [6.242, 6.45, 7.731], [0.706, 2.161, 11.953], [8.523, 5.543, 8.71], [9.408, 8.619, 11.726], [10.264, 0.127, 6.532], [7.806, 1.343, 10.183], [0.836, 4.71, 12.399], [4.917, 9.961, 13.256], [5.861, 7.872, 12.458], [3.893, 5.972, 12.496], [9.132, 2.937, 6.195], [0.816, 5.0, 6.119], [6.099, 10.469, 8.342], [2.014, 7.939, 10.482], [6.217, 2.586, 6.466], [9.75, 4.507, 8.584], [6.27, 9.553, 18.781], [9.269, 3.171, 7.799], [0.504, 5.069, 7.717], [4.152, 6.164, 6.407], [0.719, 6.55, 5.555], [4.17, 9.179, 10.735], [3.755, 4.588, 6.638], [4.886, 3.565, 13.013], [2.544, 9.824, 8.713], [3.454, 4.271, 8.202], [0.252, 8.19, 12.548], [7.463, 6.754, 8.724], [6.945, 1.407, 12.738], [9.121, 0.704, 20.82], [3.888, 0.28, 6.718], [4.923, 3.544, 6.139], [3.192, 8.622, 9.586], [9.679, 10.195, 7.994], [1.331, 7.542, 20.338], [2.708, 2.465, 22.493], [10.482, 2.457, 22.688], [4.112, 7.706, 22.983], [2.74, 0.708, 24.444], [7.992, 0.708, 24.445], [8.765, 6.021, 16.272], [9.564, 7.828, 16.77], [10.476, 5.953, 22.692], [7.986, 4.207, 24.459], [3.721, 4.177, 20.872], [0.956, 9.468, 18.718], [3.753, 9.547, 18.957], [9.059, 5.971, 18.622], [9.359, 4.204, 22.984], [2.736, 4.205, 24.454], [0.302, 0.702, 24.503], [9.652, 4.013, 16.506], [2.7, 5.951, 22.496], [2.752, 7.976, 13.052], [7.95, 5.951, 22.498], [7.731, 5.891, 20.268], [7.959, 2.467, 22.498], [10.483, 9.451, 22.684], [7.289, 4.666, 16.995], [3.896, 7.719, 20.857], [1.45, 2.456, 24.076], [7.989, 7.704, 24.449], [3.521, 6.491, 18.651], [5.548, 7.711, 24.513], [5.06, 0.68, 19.177], [10.277, 0.607, 19.106], [6.334, 6.249, 18.451], [4.958, 5.02, 16.886], [4.112, 4.208, 22.983], [6.701, 2.459, 24.08], [5.229, 9.456, 22.692], [9.715, 0.707, 16.909], [9.087, 4.228, 20.856], [9.13, 7.654, 20.765], [2.308, 4.219, 17.181], [3.578, 2.131, 18.778], [3.923, 2.215, 15.616], [0.298, 7.705, 24.508], [4.054, 3.253, 17.192], [5.552, 0.708, 24.506], [9.364, 7.702, 22.98], [5.545, 4.207, 24.512], [5.085, 7.864, 19.044], [4.118, 0.709, 22.98], [2.737, 7.704, 24.451], [6.696, 5.956, 24.084], [5.233, 2.46, 22.69], [7.722, 2.665, 20.478], [5.226, 5.959, 22.697], [2.346, 9.391, 20.35], [2.707, 9.455, 22.495], [2.724, 5.942, 20.42], [10.238, 7.766, 18.979], [8.744, 2.372, 18.728], [1.449, 9.452, 24.076], [7.185, 6.918, 15.445], [7.959, 9.455, 22.496], [2.435, 2.44, 20.396], [0.295, 4.203, 24.51], [9.369, 0.704, 22.978], [6.699, 9.456, 24.078], [3.867, 0.794, 20.883], [0.968, 6.378, 17.842], [1.445, 5.951, 24.08], [6.601, 7.669, 20.489], [7.647, 9.479, 20.367], [6.583, 0.896, 20.478], [6.6, 4.222, 20.236], [2.836, 6.808, 16.51], [8.273, 9.526, 14.969], [6.046, 8.638, 15.204], [4.76, 7.994, 16.931], [6.538, 5.428, 12.27], [8.968, 9.443, 18.905], [0.933, 2.294, 18.776], [4.225, 7.086, 14.622], [1.36, 4.428, 20.122], [5.979, 2.094, 17.847], [1.696, 10.185, 11.843], [5.632, 10.47, 15.679], [10.203, 9.572, 15.548], [7.912, 2.354, 16.761], [3.632, 6.965, 13.391], [2.978, 1.49, 13.212], [0.37, 4.276, 18.248], [9.72, 5.768, 14.438], [5.043, 1.67, 13.941], [6.162, 5.33, 17.449], [1.87, 5.684, 14.712], [6.92, 2.488, 15.128], [1.316, 0.661, 20.593], [1.68, 8.413, 15.97]]}, "structure_after_r2SCAN": {"cell_angstrom": [10.5, 10.5, 30.0], "elements": "O Si O O Si O O O O O O O Si Si O O Si Si O O Si O O O O O O Si Si O Si Si O Si Si Si O Si O O O Si Si O O O O O Si Si O O Si Si O O O O O O Si O O O O Si O O O O Si O O O O Hf O O Hf O O O O O O O Hf O O O O O O Hf O O O O Hf O O O Hf Hf O O Hf Hf O O O O O O O O Hf O Hf O Hf Hf O Hf O Hf O Hf O Hf Hf O Hf O O Hf O Hf Hf O O Hf O Hf O O Pa O Pa O O O O O O O O O Pa Pa B O Pa O Pa B O O O O", "tags": "11101010001001110000010010011111101100010101111100010010000101001011001012222211221111222121212211221211112221111112122212222121211121212221121111111111111111111111111111", "positions_angstrom": [[2.518, 3.465, 10.447], [1.8, 8.643, 11.912], [0.723, 0.521, 13.999], [10.174, 3.996, 5.487], [7.692, 0.578, 11.559], [6.128, 1.006, 5.965], [4.868, 2.068, 9.801], [4.032, 7.667, 8.588], [0.287, 7.834, 7.802], [8.171, 8.088, 8.152], [6.588, 10.009, 10.996], [9.475, 1.37, 5.878], [5.433, 10.312, 6.859], [3.982, 3.486, 9.644], [9.787, 8.54, 10.136], [8.986, 10.18, 11.974], [9.619, 8.668, 8.552], [2.504, 10.096, 7.12], [2.319, 4.42, 5.865], [2.261, 8.677, 6.318], [0.765, 8.012, 6.258], [6.872, 7.054, 10.175], [1.303, 0.606, 6.748], [10.314, 9.224, 5.647], [8.461, 7.493, 12.192], [5.412, 8.695, 6.541], [7.575, 3.194, 5.789], [0.668, 5.54, 13.694], [5.348, 9.353, 11.786], [4.863, 4.63, 10.42], [7.02, 6.938, 11.763], [1.597, 1.044, 12.712], [10.388, 4.051, 10.033], [4.936, 7.294, 7.284], [5.059, 4.923, 11.999], [1.045, 3.604, 11.107], [6.409, 2.52, 8.091], [6.594, 1.3, 9.152], [6.242, 6.45, 7.731], [0.756, 2.205, 11.886], [8.523, 5.543, 8.71], [9.469, 8.654, 11.705], [10.264, 0.127, 6.532], [7.864, 1.384, 10.114], [0.881, 4.772, 12.32], [5.008, 10.073, 13.171], [5.95, 7.97, 12.428], [3.966, 6.065, 12.396], [9.132, 2.937, 6.195], [0.816, 5.0, 6.119], [6.099, 10.469, 8.342], [2.047, 7.936, 10.462], [6.217, 2.586, 6.466], [9.75, 4.507, 8.584], [6.356, 9.881, 18.557], [9.269, 3.171, 7.799], [0.504, 5.069, 7.717], [4.152, 6.164, 6.407], [0.719, 6.55, 5.555], [4.223, 9.211, 10.683], [3.755, 4.588, 6.638], [4.909, 3.625, 12.898], [2.544, 9.824, 8.713], [3.454, 4.271, 8.202], [0.322, 8.252, 12.526], [7.463, 6.754, 8.724], [7.031, 1.47, 12.673], [9.175, 1.043, 20.567], [3.888, 0.28, 6.718], [4.923, 3.544, 6.139], [3.211, 8.631, 9.571], [9.679, 10.195, 7.994], [1.401, 7.908, 20.142], [2.76, 2.807, 22.245], [10.534, 2.799, 22.44], [4.164, 8.048, 22.735], [2.792, 1.05, 24.196], [8.044, 1.05, 24.196], [8.816, 6.261, 16.116], [9.676, 8.018, 16.625], [10.528, 6.295, 22.444], [8.038, 4.549, 24.211], [3.785, 4.525, 20.611], [1.019, 9.794, 18.453], [3.836, 9.876, 18.712], [9.155, 6.24, 18.414], [9.411, 4.546, 22.735], [2.788, 4.547, 24.206], [0.354, 1.044, 24.255], [9.729, 4.297, 16.375], [2.752, 6.293, 22.248], [2.861, 8.085, 12.964], [8.002, 6.293, 22.25], [7.788, 6.215, 20.042], [8.011, 2.809, 22.25], [10.535, 9.793, 22.436], [7.35, 4.906, 16.845], [3.956, 8.056, 20.613], [1.502, 2.798, 23.828], [8.041, 8.046, 24.201], [3.658, 6.799, 18.453], [5.6, 8.053, 24.265], [5.131, 1.002, 18.952], [10.346, 0.938, 18.88], [6.466, 6.604, 18.205], [5.036, 5.336, 16.719], [4.164, 4.55, 22.735], [6.753, 2.801, 23.832], [5.281, 9.798, 22.443], [9.764, 1.019, 16.704], [9.15, 4.548, 20.59], [9.192, 7.975, 20.522], [2.416, 4.593, 17.031], [3.634, 2.432, 18.552], [3.987, 2.47, 15.467], [0.35, 8.047, 24.26], [4.132, 3.555, 17.005], [5.604, 1.05, 24.258], [9.416, 8.044, 22.732], [5.597, 4.549, 24.264], [5.173, 8.198, 18.836], [4.17, 1.051, 22.731], [2.789, 8.046, 24.202], [6.748, 6.298, 23.835], [5.285, 2.802, 22.442], [7.769, 2.993, 20.236], [5.278, 6.301, 22.449], [2.429, 9.74, 20.112], [2.759, 9.797, 22.247], [2.76, 6.277, 20.179], [10.333, 8.075, 18.785], [8.836, 2.708, 18.49], [1.501, 9.794, 23.827], [7.226, 7.13, 15.327], [8.011, 9.797, 22.248], [2.496, 2.775, 20.168], [0.347, 4.545, 24.261], [9.421, 1.046, 22.73], [6.751, 9.798, 23.829], [3.919, 1.113, 20.637], [1.115, 6.636, 17.792], [1.497, 6.293, 23.832], [6.668, 8.0, 20.271], [7.725, 9.809, 20.131], [6.644, 1.225, 20.253], [6.656, 4.557, 19.987], [2.931, 6.959, 16.367], [8.409, 9.615, 14.85], [6.129, 8.851, 15.067], [4.844, 8.298, 16.708], [6.59, 5.482, 12.245], [9.046, 9.753, 18.666], [1.019, 2.62, 18.548], [4.33, 7.189, 14.513], [1.408, 4.716, 19.964], [6.047, 2.431, 17.661], [1.754, 10.238, 11.725], [5.841, 10.772, 15.495], [10.32, 9.788, 15.513], [7.968, 2.644, 16.558], [3.723, 7.059, 13.297], [3.071, 1.535, 13.092], [0.386, 4.574, 18.137], [9.766, 5.937, 14.285], [5.107, 1.77, 13.842], [6.251, 5.637, 17.261], [1.922, 5.884, 14.554], [6.974, 2.811, 14.939], [1.374, 0.985, 20.347], [1.749, 8.548, 15.822]]}, "run_times": ["melt and quench of 2 cells with the learned potential PET-MAD, 64 runs (170 atoms): 2,174 to 5,826 s each on 4 vCPUs (AMD EPYC, Intel Xeon).", "r²SCAN relaxation, 128 runs (170 atoms): 224 to 2,794 s each on 16 vCPUs (AMD EPYC, Intel Xeon).", "HSE06 single point, 4 runs (170 atoms): 547 to 1,471 s each on 16 vCPUs (AMD EPYC, Intel Xeon)."]}